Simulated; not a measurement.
{"formula": "DyFe6Ga6", "space_group": "Immm", "property": "relaxed structure and formation energy", "method": {"name": "r²SCAN", "program": "our DFT code", "known_error": "On magnetic metals in our tests, it missed measured formation enthalpies by 0.08 eV per atom and volumes by 2% on average. Its competing phases and elements may have used one too. Put on one zero, their energies agreed within 0.13 meV per atom in nine of ten, but about one magnetic run in fifty ended in another state."}, "notes": ["A learned potential took the relaxation's first steps, and DFT finished it. No distortion of lower symmetry was looked for, except any that an order of spins or orbitals brings, so the crystal may be unstable against one.", "The hull is built from a list of measured and predicted phases of these elements, in the same method. Most of those were relaxed by a learned potential and then loosely by DFT, which in a few left the potential's cell as it was.", "The states at the Fermi level are averaged over about 0.1 eV.", "A label such as Fe1 counts that element's sites, in the structure's order.", "Our list of phases has no other structure of this formula, so none was compared.", "Dy is calculated as trivalent, with its 4f electrons held in the core, so their moment and levels are left out. Its PAW file is pslibrary's, regenerated with an added f projector that was set by agreement with VASP.", "Holding 4f in the core leaves false steps in formation energy from one lanthanide to the next. The energy above the hull mostly cancels these steps. r²SCAN puts the magnetic metals Cr, Fe and Co too low in energy beside many of their compounds, so one that has been made can seem unstable, most of all where that element is among its competing phases. In our tests, the formation energies of CoSb, Co₂P, Zr₂Co, HfCo₂, FeGe, FeSi and Cr₃Si lay about 0.1 to 0.2 eV per atom above measured ones, but those of Pt's alloys with Cr or Fe (CrPt₃, FePt, FePt₃ and Fe₃Pt) lay about as far below. A frozen 4f shell overstates the lanthanides' contraction. In our r²SCAN tests against measured cells, insulators' volumes were typically 2% too large with Pr or Nd and 1 to 2% too small with Dy to Tm, against 0.5% too large with Y, La or Lu.", "r²SCAN can give a metal moments that are too large, or that the real one lacks, and can choose the wrong order."], "values": {"formation_energy_eV_per_atom": -0.282, "energy_above_hull_meV_per_atom": 0, "band_gap_eV": 0.0, "states_at_fermi_level_per_eV_per_atom": 0.4, "unenhanced_sommerfeld_coefficient_mJ_per_K2_per_mol_of_atoms": 0.94, "density_g_per_cm3": 8.25, "volume_Å3_per_atom": 14.18, "magnetic_order_without_4f_moments": "ferromagnetic", "kind_of_order_is_decided_in_this_method": true, "net_moment_without_4f_moments_μB_per_formula_unit": 13.09, "dimensions_of_bonding": 3, "is_polar": false, "nearest_neighbours_Å": {"Fe–Fe": 2.49, "Fe–Ga": 2.53, "Dy–Ga": 2.85}, "neighbours": {"Dy": "8 Ga (2 at 2.85 and 6 at 2.98 Å) and 12 Fe (4 at 3.25 and 8 at 3.28 Å)", "Fe1": "4 Fe at 2.49 Å, 6 Ga (2 at 2.57, 2 at 2.62 and 2 at 2.63 Å) and 2 Dy at 3.25 Å [distorted icosahedron]", "Fe2": "4 Fe (2 at 2.49 and 2 at 2.50 Å), 6 Ga (2 at 2.53, 2 at 2.59 and 2 at 2.61 Å) and 2 Dy at 3.28 Å [icosahedron]", "Ga1": "6 Fe (4 at 2.59 and 2 at 2.62 Å), 7 Ga (1 at 2.85, 2 at 3.04 and 4 at 3.17 Å) and 1 Dy at 2.85 Å", "Ga2": "6 Fe (2 at 2.57 and 4 at 2.61 Å), 7 Ga (1 at 2.66, 2 at 2.85 and 4 at 3.17 Å) and 1 Dy at 2.98 Å", "Ga3": "6 Fe (4 at 2.53 and 2 at 2.63 Å), 5 Ga (2 at 2.85, 2 at 3.04 and 1 at 3.23 Å) and 2 Dy at 2.98 Å"}, "lowest_mixture_of_other_formulas": [{"formula": "Fe3Ga", "space_group": "Pm-3m", "share_of_atoms": 0.538, "formation_energy_eV_per_atom": -0.126, "structure_is_from": "the Materials Project"}, {"formula": "DyFeGa5", "space_group": "P4/mmm", "share_of_atoms": 0.404, "formation_energy_eV_per_atom": -0.394, "structure_is_by_analogy": true}, {"formula": "DyGa2", "space_group": "P6/mmm", "share_of_atoms": 0.058, "formation_energy_eV_per_atom": -0.769, "structure_is_from": "the Materials Project"}], "energy_above_that_mixture_meV_per_atom": -10}, "structure": {"cell": {"a": 5.006, "b": 8.55, "c": 8.612}, "sites": [["Dy", "2a", 0, 0, 0], ["Fe", "4h", 0, 0.2579, 0.5], ["Fe", "8k", 0.25, 0.25, 0.25], ["Ga", "4g", 0, 0.3335, 0], ["Ga", "4i", 0, 0, 0.3456], ["Ga", "4j", 0.5, 0, 0.1878]], "relaxed_in": "r²SCAN", "before_relaxation": {"source": "a calculated one from the Materials Project", "space_group": "Immm", "cell": {"a": 5.03, "b": 8.524, "c": 8.718}, "sites": [["Dy", "2a", 0, 0, 0], ["Fe", "4h", 0, 0.2543, 0.5], ["Fe", "8k", 0.25, 0.25, 0.25], ["Ga", "4g", 0, 0.3346, 0], ["Ga", "4i", 0, 0, 0.3431], ["Ga", "4j", 0.5, 0, 0.1806]]}}, "notes_on_the_results": {"notes": ["The formation energy is relative to hcp Dy (taken without spin, though weak 5d moments would lower it by about 20 meV per atom), ferromagnetic bcc Fe and α-Ga.", "The relaxed crystal is itself among the listed phases, one from the Materials Project, and the Materials Project or the COD lists a sample in its space group."]}, "run_times": {"relaxation_and_ground_state": ["The learned potential PET-OMat, first guess at the structure, which DFT may not use (13 atoms): 10 s on 4 vCPUs (AMD EPYC).", "Our DFT code, r²SCAN single point, 2 runs (13 atoms): 13 s (45 k-points, spin-polarised) and 13 s (256 k-points, light settings) on 4 vCPUs (AMD EPYC).", "Our DFT code, r²SCAN single point, 16 runs (spin-polarised): from 11 s (13 atoms, 256 k-points, light settings) to 2.6 min (52 atoms, 144 k-points) on 16 vCPUs (AMD EPYC), summing to 11 min.", "Our DFT code, r²SCAN relaxation, 5 runs (spin-polarised): from 20 s (13 atoms, 256 k-points, 5 steps) to 2.6 min (52 atoms, 64 k-points, 5 steps) on 16 vCPUs (AMD EPYC), summing to 5.4 min.", "Our DFT code, r²SCAN single point with band energies (13 atoms, 576 k-points, bands at 228 k-points, spin-polarised): 47 s on 16 vCPUs (AMD EPYC).", "Together these used 4.7 vCPU-hours."]}}